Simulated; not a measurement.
{"formula": "HfTaN3", "space_group": "Pnma", "property": "relaxed structure and formation energy", "method": {"name": "r²SCAN", "program": "dft", "known_error": "On compounds other than oxides and halides in our tests, it missed measured formation enthalpies by 0.06 eV per atom and volumes by 1.6% on average. Its competing phases and elements may have used any of our builds. Put on one zero, their energies agreed within 0.13 meV per atom in nine of ten, but about one magnetic run in fifty ended in another state."}, "notes": ["A learned potential took the relaxation's first steps, and DFT finished it. No distortion of lower symmetry was looked for, except any that an order of spins or orbitals brings, so the crystal may be unstable against one.", "The values with spin–orbit coupling rest on a further run, with no atom moved. All the others leave it out.", "The hull is built from a list of measured and predicted phases of these elements, in the same method. Most of those were relaxed by a learned potential and then loosely by DFT, which in a few left the potential's cell as it was.", "In our tests the cohesive energies of 22 transition metals missed by 0.4 eV per atom on average, and a compound carries its elements' errors in proportion.", "A label such as N1 counts that element's sites, in the structure's order.", "The formation energy is relative to hcp Hf, bcc Ta and N₂ molecules.", "Our list of phases has no other structure of this formula, so none was compared."], "caution": "Some of these results are doubtful; see the notes after them.", "values": {"formation_energy_eV_per_atom": -1.485, "energy_above_hull_meV_per_atom": 68, "cohesive_energy_eV_per_atom": 7.22, "band_gap_eV": 0.2, "gap_is_direct": false, "least_direct_gap_eV": 0.22, "density_g_per_cm3": 12.62, "volume_Å3_per_atom": 10.56, "magnetic_order": "none", "formation_energy_with_spin_orbit_eV_per_atom": -1.48, "band_gap_with_spin_orbit_eV": 0.23, "least_direct_gap_with_spin_orbit_eV": 0.26, "dimensions_of_bonding": 3, "is_polar": false, "nearest_neighbours_Å": {"Ta–N": 2.06, "Hf–N": 2.15}, "neighbours": {"Hf": "8 N at 2.15 to 2.46 Å, 4 Hf at 3.07 Å and 5 Ta (1 at 3.09, 2 at 3.37 and 2 at 3.39 Å)", "Ta": "7 N at 2.06 to 2.40 Å, 6 Ta (2 at 3.07, 2 at 3.41 and 2 at 3.50 Å) and 5 Hf (1 at 3.09, 2 at 3.37 and 2 at 3.39 Å)", "N1": "3 Ta (2 at 2.06 and 1 at 2.40 Å, the nearest two 96° apart) and 2 Hf at 2.46 Å", "N2": "1 Ta at 2.10 Å and 4 Hf (2 at 2.15 and 2 at 2.31 Å)", "N3": "3 Ta (2 at 2.17 and 1 at 2.20 Å) and 2 Hf at 2.29 Å"}, "lowest_mixture_of_other_formulas": [{"formula": "Ta3N5", "space_group": "Cmcm", "share_of_atoms": 0.533, "formation_energy_eV_per_atom": -1.274, "structure_is_from": "the Materials Project"}, {"formula": "Hf3N4", "space_group": "Pnma", "share_of_atoms": 0.467, "formation_energy_eV_per_atom": -1.873, "structure_is_from": "the Materials Project"}], "energy_above_that_mixture_meV_per_atom": 68}, "structure": {"cell": {"a": 5.712, "b": 3.074, "c": 12.029}, "sites": [["Hf", "4c", 0.1575, 0.25, 0.2033], ["Ta", "4c", 0.2548, 0.25, 0.9507], ["N", "4c", 0.0304, 0.25, 0.3986], ["N", "4c", 0.1432, 0.25, 0.7844], ["N", "4c", 0.3713, 0.25, 0.5629]], "relaxed_in": "r²SCAN", "before_relaxation": {"source": "a calculated one from the Alexandria database", "space_group": "Pnma", "cell": {"a": 5.745, "b": 3.087, "c": 12.048}, "sites": [["Hf", "4c", 0.1543, 0.25, 0.204], ["Ta", "4c", 0.2553, 0.25, 0.9515], ["N", "4c", 0.028, 0.25, 0.3983], ["N", "4c", 0.1442, 0.25, 0.7842], ["N", "4c", 0.3717, 0.25, 0.5636]]}}, "notes_on_the_results": {"notes": ["With a gap as narrow as this crystal's, r²SCAN can put the wrong valley lowest, as it does in Ge.", "Through its 8 N, Hf shares faces with 4 Hf and 1 Ta, edges with 4 Ta, and corners with 4 Hf and 5 Ta. Through its 7 N, Ta shares a face with 1 Hf, edges with 4 Hf and 6 Ta, and corners with 5 Hf.", "No moments survive from a start with parallel spins.", "The band gap is indirect, from Γ to a point near k = (0.1, 0, 0). At their nearest, the two edges' k-points lie 0.10 Å⁻¹ apart. The least direct gap lies at Γ. Here k is in the reciprocal axes of the conventional cell.", "Spin–orbit coupling changes the gap by at most a third, and on average narrows the direct gaps by under a third of the least one, so the bands are taken not to be inverted by it.", "In r²SCAN, a gap as narrow as this crystal's is often half the real one, or less."]}, "run_times": {"relaxation_and_ground_state": ["The learned potential PET-MAD, first guess at the structure, which DFT may not use (20 atoms): 14 s on 4 vCPUs (Intel Xeon).", "r²SCAN single point, 4 runs (20 atoms): from 9 s (48 k-points, light settings) to 38 s (180 k-points) on 4 vCPUs, summing to 74 s.", "r²SCAN single point (20 atoms, 192 k-points): 3 s on one H100 GPU.", "r²SCAN relaxation (20 atoms, 180 k-points, 7 steps): 18 s on 16 vCPUs (AMD EPYC).", "r²SCAN single point with band energies, 2 runs (20 atoms, 112 k-points): 34 s (bands at 11 k-points) and 46 s (bands at 142 k-points) on 4 vCPUs (Intel Xeon).", "r²SCAN single point (20 atoms, 48 k-points): 19 s on 4 vCPUs (Intel Xeon Platinum 8488C).", "r²SCAN+SOC single point with band energies (20 atoms, 48 k-points, bands at 15 k-points): 43 s on 4 vCPUs (AMD EPYC).", "r²SCAN+SOC single point with band energies (20 atoms, 48 k-points, with a search for the band edges over many further k-points): 3 s on one H100 GPU.", "Together these used 20 vCPU-minutes and 6 s of an H100."]}}